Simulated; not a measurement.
{"formula": "Ca5(PO4)3F", "space_group": "P6_3/m", "property": "the elastic constants, and the bulk, shear and Young's moduli", "method": {"name": "small strains, starting from the crystal as relaxed in MS2", "program": "VASP 6.6.1", "run_in": "MS2", "as_run": ["VASP strained the relaxed crystal, in MS2."], "in_general": "The cell is strained slightly along each independent direction, its atoms are relaxed, and the elastic constants are read from the stresses, in the ground state's own method and magnetic order. The moduli are Hill's means for a dense polycrystal at 0 K. They say how a perfect crystal gives at first, and nothing of when it yields or breaks. Our DFT code, VASP or ABINIT gives the forces and stresses, and our own scripts fit the constants to them. Outside our DFT code they also relax the atoms, and they correct VASP's stress for its cutoff."}, "notes": ["VASP strained the relaxed crystal, in MS2."], "structure": {"cell": {"a": 9.365, "c": 6.875}, "sites": [["Ca", "4f", "1/3", "2/3", 0.0005], ["Ca", "6h", 0.005, 0.2478, 0.25], ["P", "6h", 0.3985, 0.3685, 0.25], ["O", "6h", 0.1576, 0.6731, 0.25], ["O", "6h", 0.5333, 0.1223, 0.25], ["O", "12i", 0.0857, 0.3416, 0.5699], ["F", "2a", 0, 0, 0.25]], "relaxed_in": "MS2", "starting_structure": "a measured one from the Crystallography Open Database"}, "values": {"bulk_modulus_in_GPa": 92, "shear_modulus_in_GPa": 44, "Young's_modulus_in_GPa": 114}, "notes_on_the_results": {"notes": ["Elastic constants in GPa (atoms relaxed under strains of about 1%, x along a and y in the plane of a and b): C₁₁ = 149, C₁₂ = 46.2, C₁₃ = 64.9, C₃₃ = 185, C₄₄ = 35.6.", "A polycrystal, by Hill's mean: bulk modulus 91.6 GPa, shear modulus 44.2 GPa, Young's modulus 114 GPa, Poisson's ratio 0.29."]}, "run_times": {"this_calculation": ["The learned potential PET-OMat, finite-difference Hessian to precondition DFT's relaxation, 5 runs (42 atoms): 15 to 27 s each on 4 vCPUs (AMD EPYC), summing to 1.8 min.", "VASP, MS2 relaxation in a fixed cell for the elastic constants, 3 runs (42 atoms, 45 k-points): from 12 min (2 steps) to 18 min (4 steps) on 16 vCPUs (AMD EPYC), summing to 44 min.", "VASP, MS2 relaxation in a fixed cell for the elastic constants, 2 runs (42 atoms, 45 k-points): 28 min (9 steps) and 34 min (5 steps) on 32 vCPUs.", "Together these used 45 vCPU-hours."]}}